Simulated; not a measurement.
{"formula": "Ca2NiWO6", "space_group": "C2/m", "property": "magnetic ground state among collinear orders", "method": {"name": "r²SCAN+U (U = 2.4 eV on Ni and 3 eV on W)", "program": "dft", "known_error": "On oxides and halides with a U in our tests, it told rightly whether a magnet has a net moment or is an antiferromagnet in 158 of 184, missed measured ordered moments by 0.3 μB on average, and gave an order to 10 of 11 that really have none. Its competing phases and elements may have used any of our builds. Put on one zero, their energies agreed within 0.13 meV per atom in nine of ten, but about one magnetic run in fifty ended in another state."}, "notes": ["The moments are spins alone, and a site's is that within a sphere whose radius is about 0.4 of its atom's shortest bond.", "A label such as O1 counts that element's sites, in the structure's order.", "The values with spin–orbit coupling rest on a further run, with no atom moved and the spins started along c. All the others leave it out.", "In our tests on oxides of divalent Mn or Ni, the gap in r²SCAN with a U was mostly too narrow, by up to 1.8 eV."], "caution": "Some of these results are doubtful; see the notes after them.", "values": {"magnetic_order": "antiferromagnetic", "kind_of_order_is_decided_in_this_method": true, "net_moment_μB_per_formula_unit": 0.0, "site_moments_μB": {"Ni": [1.7, -1.7], "O1": [0.03, -0.03]}, "with_spin_orbit": {"sizes_of_spin_moments_μB": {"Ni": 1.7}}, "without_it_on_the_same_k_points": {"sizes_of_spin_moments_μB": {"Ni": 1.7}}, "list_of_orders": [{"order": "the ground state's order (spins opposed in half of the Ni–Ni pairs at 5.47 Å)", "energy_meV_per_magnetic_atom": -11.4}, {"order": "spins opposed in 2/3 of the Ni–Ni pairs at 5.47 Å", "energy_meV_per_magnetic_atom": -2.2}, {"order": "parallel spins", "energy_meV_per_magnetic_atom": 0}, {"order": "no moments", "energy_meV_per_magnetic_atom": 2337}]}, "structure": {"cell": {"a": 9.445, "b": 5.47, "c": 5.484, "beta": 125.32}, "sites": [["Ca", "4i", 0.2505, 0, 0.7336], ["Ni", "2a", 0, 0, 0], ["W", "2d", 0, 0.5, 0.5], ["O", "4i", 0.2615, 0, 0.1647], ["O", "8j", 0.0529, 0.256, 0.3132]], "relaxed_in": "r²SCAN+U (U = 2.4 eV on Ni and 3 eV on W)", "starting_structure": "a calculated one from the Alexandria database"}, "ground_state": {"method": "r²SCAN+U", "program": "dft", "energy_above_hull_meV_per_atom": 21}, "notes_on_the_results": {"notes": ["By their coarse meshes of k-points, the list's energies can be several meV off.", "The crystal lies 21 meV per atom above another structure of this formula, a measured one (COD 7222333) in space group P2_1/c.", "Spins are opposed in half of the Ni–Ni pairs at 5.47 Å and in all at 7.71 Å.", "This is the lowest state found from seven collinear starts. The list's distances and energies, per Ni, are from rougher runs with fewer k-points, on the structure relaxed from parallel spins. With the full k-points, and relaxed only where that promised a gain, this state lies 11.4 meV per Ni below parallel spins. Relaxing this order promised next to no gain, so its structure is the one to which the parallel start relaxed. In the list, the state at +2337 is a metal."]}}